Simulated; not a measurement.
{"title": "H₂O breaking the Si–N back bond (to *N) of (*N)₂(*NH)Si(OH), with a neighbouring group of the surface as the proton's relay, on β-Si₃N₄(0001) with 6.0 OH and 6.0 NH per nm²", "sort": "cleavage of a back bond", "process": "chemical etching, by neutral molecules or atoms in a vacuum, with no ions, light or solvent", "equation": "(*N)₂(*NH)Si(OH) + H₂O(g) → (*N)(*NH)Si(OH)₂ + *NH", "notation": "A star marks an atom that is bound to the rest of the solid, a dot a dangling bond, and (g) one molecule or atom in the gas.", "surface": "β-Si₃N₄(0001) with 6.0 OH and 6.0 NH per nm².", "molecules": ["H₂O, water"], "series": [{"series": "A molecule breaks one of a surface atom's bonds (the proton's relay: a group of the surface; the surface: β-Si₃N₄(0001) with 6.0 OH and 6.0 NH per nm²; the site: 1; the bond: to *N (a back bond); the atom's end groups: (OH); the atom's bonds to the solid: 3)", "what_changes": "the etchant", "here": "H₂O"}, {"series": "A molecule breaks one of a surface atom's bonds (the etchant: H₂O; the surface: β-Si₃N₄(0001) with 6.0 OH and 6.0 NH per nm²; the site: 1; the bond: to *N (a back bond); the atom's end groups: (OH); the atom's bonds to the solid: 3)", "what_changes": "the proton's relay", "here": "a group of the surface"}, {"series": "A molecule breaks one of a surface atom's bonds (the etchant: H₂O; the proton's relay: a group of the surface; the surface: β-Si₃N₄(0001) with 6.0 OH and 6.0 NH per nm²; the site: 1; the atom's end groups: (OH); the atom's bonds to the solid: 3; the kind of bond: one to the solid)", "what_changes": "the bond", "here": "to *N (a back bond)"}, {"series": "A molecule breaks one of a surface atom's bonds (the etchant: H₂O; the proton's relay: a group of the surface; the atom's end groups: (OH); the atom's bonds to the solid: 3; the kind of bond: one to the solid)", "what_changes": "the surface and its site, and where an atom has unlike bonds the one that breaks", "here": "β-Si₃N₄(0001) with 6.0 OH and 6.0 NH per nm²; site 1; (*N)₂(*NH)Si(OH); bond to *N (a back bond)"}, {"series": "A molecule breaks one of a surface atom's bonds (the etchant: H₂O; the proton's relay: a group of the surface; the surface: β-Si₃N₄(0001) with 6.0 OH and 6.0 NH per nm²; the site: 1; the atom's end groups at first: (OH); the kind of bond: one to the solid; the earlier steps' gas: H₂O)", "what_changes": "the number of earlier steps on that atom, and where an atom has unlike bonds the one that breaks", "here": "0, (*N)₂(*NH)Si(OH), bond to *N (a back bond)"}], "method": {"slab": "The slab was cut from the bulk crystal, with five atomic planes. Its lowest layers are held at the bulk's places, and their cut bonds are capped with H. Its top was annealed with the learned potential PET-MAD-S 1.6, and r²SCAN+rVV10 then chose among several forms. For this record DFT relaxed all but the 60 held atoms of the slab's 150 (Si₄₅N₆₀H₃₆O₉), in a periodic cell of 13.16 by 13.16 Å at 120° (1.50 nm²) that is 25 Å high. The cell's sides and the held atoms' places were set beforehand, with our DFT code, another plane-wave PAW code.", "dft": "Plane-wave PAW DFT in VASP 6.6.1, with a cutoff of 500 eV, the Γ point alone, Gaussian smearing of 0.01 eV and a dipole correction. Each gas is one molecule in a box, at the same cutoff. The PAW datasets are VASP's H_GW, N_GW_new, O_GW_new and Si, whose projectors are applied in real space on slabs. Structures were converged on r²SCAN+rVV10's own forces, to 0.03 eV/Å unless a doubt says otherwise, by our optimiser, in which a learned potential only chooses the next point. Each energy is then a single point from a fresh start, with its total moment held at a whole number. Where a closed shell on a slab had orbitals that polarise easily, or a narrow gap, a start with opposed moments was tried too, and a triplet if that won, if the gap was narrow or, in r²SCAN+rVV10, if one atom had filled and empty levels close together. A molecule with a small gap was tried at other total moments. Other methods began from r²SCAN+rVV10's moments, and on a slab kept an open shell's total. The lowest state is given, and that search can miss a lower one. The values in HSE06-D3(BJ), rev-vdW-DF2 and RPBE are such single points on r²SCAN+rVV10's structures, and not those methods' own minima or saddles. RPBE has no dispersion term, so can put a state that dispersion binds, as it does a large adsorbed molecule, far too high. Short launches in RPBE start each run, seed its spins, and print the charges of r²SCAN+rVV10's orbitals, which they then hold still. Their energies and forces, of which VASP can warn, aren't used. HSE06's exact exchange is on VASP's coarser grid (PRECFOCK = Fast), which by an estimate puts about 1% of such cases off by 0.02 to 0.05 eV, or over 10% of a small value.", "search": "Paths were searched with the potential PET-MAD (PET-MAD-S 1.6, learned from r²SCAN without spin), with D3(BJ) added. From 6 choices of reacting atoms it relaxed 152 poses with the bonds half made, tried to climb from 16 of them to saddles, and drove the bonds from 16 other starts, and found 12 paths, repeats included. 4 of the lowest paths were then tried in DFT. The record gives one that runs downhill from the gas if there is one, and otherwise the lowest, preferring those without side reactions. Each saddle has a negative curvature in DFT, and was followed down on both sides. A lower path, or another reaction altogether, may exist. Any barrier between the gas and the path's start wasn't searched for in DFT. Beside those counts, a second search from 33 new starts, with another learned potential, offered DFT one further path. The lowest product was also sought by a second search, from new starts. Paths were only sought at the bonds that have a relay nearby, but products at any of the site's like bonds.", "clusters": "A value “on a cluster” is the slab's in HSE06-D3(BJ), plus the named method's less HSE06-D3(BJ)'s on H15N5O3Si3, which is cut from each structure around the reacting atoms, with H on its 9 cut bonds. A gas is its own cluster. Those runs are PySCF's, all-electron and scalar-relativistic (X2C), with density fitting and no counterpoise correction. The functionals are in x2c-TZVPPall with added diffuse functions, and the VV10 and rVV10 terms are evaluated on densities that were converged without them. CCSD(T) is on restricted Hartree–Fock orbitals in x2c-TZVPPall, with a frozen core, and without the empty natural orbitals that MP2 and HSE06 hardly fill. MP2 adds those orbitals and the step to x2c-QZVPPall with diffuse functions, without extrapolating. Whatever the cluster leaves out, such as most of a molecule's binding by dispersion, stays the hybrid's. As a test of the cut, the change from r²SCAN+rVV10 to HSE06-D3(BJ) in the barrier differs by 0.01 eV between cluster and slab, or 1% of that value. In six steps of deposition, ωB97M-V's values on a cluster lay a mean 0.07 eV (6%) from its values on the whole slab in our DFT code, mostly binding more, and 0.19 eV (25%) for one adsorption.", "zero_point_terms": "They are harmonic, from the vibrations of 14 atoms at and around the reacting bonds, with all the others held. DFT's are from central differences of 0.03 Å, which soften the turning of an X–H, so that a free H₂'s or HF's reads up to about 200i cm⁻¹. "}, "known_errors": ["Where 17 saddles from the same search were set against experiments, mostly for small molecules on silicon and metals, r²SCAN+rVV10's energy from the gas was off by 0.38 eV on average (70% of their mean size), and too low in 16. Against seven measured activation energies of eliminations from silanes, halodisilanes and germanes in the gas, r²SCAN+rVV10 with zero-point terms was off by 0.18 eV on average (8%), and missed our mark on the changes between like reactions (0.28 eV off, or about 100% of their mean size). On those molecules ωB97M-V (7%) and CCSD(T) (5%) met our marks. The highest step of one atom's removal didn't predict the measured activation energies of eight whole etches of Si and SiO₂, and missed our mark. Three of those, all by halogens or their atoms, had a stage for which no path to a stable product was found, and the other five were off by 0.8 eV on average (about 80%). These checks, and any counts of repeated searches, are from calculations in our DFT code, another code. The quickest 26 of 28 steps that were searched afresh in both codes had the same sort of outcome, though in one a search found only a part of the path. Their r²SCAN+rVV10 barriers and other energies differed by a mean 0.018 eV (under 2%), and by at most 0.05 eV but for two reaction energies (0.13 and 0.28 eV), whose searches probably found different products. The other 2 weren't compared.", "In a random 44 steps with a whole barrier, a harder search from another seed moved that by a mean 0.04 eV (3%), and lowered no highest saddle by over 0.05 eV, but in two it found only a barrier 0.3 or 0.5 eV (5 or 48%) higher. Of eight with a partial or stray path, it lowered one by 1.05 eV (75% of those barriers' mean). Of 11 with no barrier, it gave a saddle in one. ", "Energies are electronic ones, extrapolated to no smearing, with no zero-point, thermal or entropy terms and no spin–orbit coupling. They hold for this slab and coverage, and the slab's size wasn't varied for this case."], "doubts": ["Some of these results are doubtful; see the notes after them."], "reacting_bonds": {"mechanism_searched": "The reacting Si atom gains OH, and the N atom from which it parts gains H. The proton goes by way of a neighbouring group of the surface, which takes it and gives up one of its own.", "site_and_mechanism": "by a relay", "bonds_to_form": ["Si85–O151", "O145–H152", "N94–H148"], "bonds_to_break": ["O151–H152", "O145–H148", "Si85–N94"]}, "outcome": "Three saddles were found on the path.", "values": [{"quantity": "barrier", "definition": "The energy of saddle 3 less that of the adsorbed complex. It's the path's largest rise from a minimum to a later saddle. The path itself starts 0.32 eV above the latter, and no barrier between those two was calculated.", "eV": {"r²SCAN+rVV10": 1.98, "CCSD(T) on a cluster": 2.1, "HSE06-D3(BJ)": 2.08, "rev-vdW-DF2": 1.9, "RPBE": 2.11, "ωB97M-V on a cluster": 2.02}, "agreement": "The slab's 3 methods with dispersion span 0.18 eV, or 9% of r²SCAN+rVV10's value.", "zero_point_term_to_add_eV": {"r²SCAN+rVV10": 0.01}}, {"quantity": "saddle's energy from the gas", "definition": "The energy of saddle 3 less that of the reactants apart. It's negative where the saddle lies below the gas's level.", "eV": {"r²SCAN+rVV10": 1.35, "CCSD(T) on a cluster": 1.54, "HSE06-D3(BJ)": 1.5, "rev-vdW-DF2": 1.32, "RPBE": 1.88, "ωB97M-V on a cluster": 1.46}, "agreement": "The slab's 3 methods with dispersion agree on the sign, and span 0.18 eV, or 13% of r²SCAN+rVV10's value. RPBE, without dispersion, has the same sign as r²SCAN+rVV10.", "zero_point_term_to_add_eV": {"r²SCAN+rVV10": 0.11}}, {"quantity": "reverse barrier", "definition": "The energy of saddle 3 less that of the path's end. It's the largest such rise on the way back from the path's end.", "eV": {"r²SCAN+rVV10": 0.69, "CCSD(T) on a cluster": 0.76, "HSE06-D3(BJ)": 0.73, "rev-vdW-DF2": 0.5, "RPBE": 0.35, "ωB97M-V on a cluster": 0.73}, "agreement": "The slab's 3 methods with dispersion span 0.23 eV, or 33% of r²SCAN+rVV10's value.", "zero_point_term_to_add_eV": {"r²SCAN+rVV10": 0.0}}, {"quantity": "adsorption energy", "definition": "The energy of the adsorbed complex less that of the reactants apart. It's negative where the gas binds, before it reacts. Only places near the reacting sites were searched.", "eV": {"r²SCAN+rVV10": -0.64, "CCSD(T) on a cluster": -0.56, "HSE06-D3(BJ)": -0.58, "rev-vdW-DF2": -0.58, "RPBE": -0.23, "ωB97M-V on a cluster": -0.56}, "agreement": "The slab's 3 methods with dispersion agree on the sign, and span 0.06 eV, or 9% of r²SCAN+rVV10's value. RPBE, without dispersion, has the same sign as r²SCAN+rVV10.", "zero_point_term_to_add_eV": {"r²SCAN+rVV10": 0.1}}, {"quantity": "reaction energy", "definition": "The energy of the path's end less that of the reactants apart. It's negative where the step releases energy. The product is the minimum in which this path ends, and may not be the lowest.", "eV": {"r²SCAN+rVV10": 0.65, "CCSD(T) on a cluster": 0.78, "HSE06-D3(BJ)": 0.77, "rev-vdW-DF2": 0.82, "RPBE": 1.52, "ωB97M-V on a cluster": 0.72}, "agreement": "The slab's 3 methods with dispersion agree on the sign, and span 0.17 eV, or 26% of r²SCAN+rVV10's value. RPBE, without dispersion, has the same sign as r²SCAN+rVV10.", "zero_point_term_to_add_eV": {"r²SCAN+rVV10": 0.11}}, {"quantity": "reaction energy to the lowest product found", "definition": "The same equation's energy, to the lowest product of a separate search over sites and conformers, which a learned potential proposed and DFT relaxed. No path to that product was calculated. This case's series take this value. Its route or site: by a relay. In it N79 is bonded to H124, Si43 and Si67; Si85 is bonded to O151, O133, N99 and N94; N100 is bonded to H152, Si88 and Si64; H124 is bonded to N79; O151 is bonded to H153 and Si85; H152 is bonded to N100.", "eV": {"r²SCAN+rVV10": -0.04, "HSE06-D3(BJ)": 0.11, "rev-vdW-DF2": 0.07, "RPBE": 0.43}, "agreement": "The slab's 3 methods with dispersion disagree on the sign, and span 0.15 eV. RPBE, without dispersion, has the opposite sign to r²SCAN+rVV10."}], "rate_constants": {"about": "log₁₀ of rates in s⁻¹ over one saddle at one site, by harmonic transition-state theory. Each takes its method's energies, and r²SCAN+rVV10's quantum vibrations of the atoms that the zero-point terms cover, with those under 50 cm⁻¹ raised to that. The spread is that of the methods with dispersion. It isn't the whole error, since tunnelling, other paths, anharmonic motion and the other atoms' entropy are left out. None is given where a barrier is too low for the theory, or from a molecule that the method binds by under 3kT. They haven't been checked against measurements, and aren't rates of growth or etching.", "tables": [{"of": "From the gas over saddle 3. It's for a free site and an ideal gas at 1 Torr, and holds while adsorbed molecules mostly desorb again. None is given where they would mostly fill the site.", "rates": [{"celsius": 25, "log10_per_second": {"r²SCAN+rVV10": -22.5, "CCSD(T) on a cluster": -25.8, "HSE06-D3(BJ)": -25.2, "rev-vdW-DF2": -22.1, "RPBE": -31.5, "ωB97M-V on a cluster": -24.4}, "spread_in_decades": 3.7}, {"celsius": 250, "log10_per_second": {"r²SCAN+rVV10": -12.2, "CCSD(T) on a cluster": -14.1, "HSE06-D3(BJ)": -13.7, "rev-vdW-DF2": -12.0, "RPBE": -17.3, "ωB97M-V on a cluster": -13.3}, "spread_in_decades": 2.1}, {"celsius": 600, "log10_per_second": {"r²SCAN+rVV10": -6.6, "CCSD(T) on a cluster": -7.7, "HSE06-D3(BJ)": -7.5, "rev-vdW-DF2": -6.4, "RPBE": -9.7, "ωB97M-V on a cluster": -7.2}, "spread_in_decades": 1.3}]}, {"of": "From the adsorbed complex over saddle 3. The molecule can desorb instead, so this doesn't rank gases by how readily they react.", "rates": [{"celsius": 25, "log10_per_second": {"r²SCAN+rVV10": -21.5, "CCSD(T) on a cluster": -23.4, "HSE06-D3(BJ)": -23.1, "rev-vdW-DF2": -20.0, "RPBE": -23.6, "ωB97M-V on a cluster": -22.1}, "spread_in_decades": 3.4}, {"celsius": 250, "log10_per_second": {"r²SCAN+rVV10": -7.1, "CCSD(T) on a cluster": -8.2, "HSE06-D3(BJ)": -8.0, "rev-vdW-DF2": -6.3, "RPBE": null, "ωB97M-V on a cluster": -7.5}, "spread_in_decades": 1.9}, {"celsius": 600, "log10_per_second": {"r²SCAN+rVV10": 0.5, "CCSD(T) on a cluster": -0.1, "HSE06-D3(BJ)": 0.0, "rev-vdW-DF2": 1.0, "RPBE": null, "ωB97M-V on a cluster": 0.3}, "spread_in_decades": 1.1}]}, {"of": "Backwards from the path's end over saddle 3.", "rates": [{"celsius": 25, "log10_per_second": {"r²SCAN+rVV10": 0.5, "CCSD(T) on a cluster": -0.6, "HSE06-D3(BJ)": -0.1, "rev-vdW-DF2": 3.8, "RPBE": 6.3, "ωB97M-V on a cluster": -0.1}, "spread_in_decades": 4.4}, {"celsius": 250, "log10_per_second": {"r²SCAN+rVV10": 5.6, "CCSD(T) on a cluster": 4.9, "HSE06-D3(BJ)": 5.2, "rev-vdW-DF2": 7.4, "RPBE": 8.8, "ωB97M-V on a cluster": 5.2}, "spread_in_decades": 2.5}, {"celsius": 600, "log10_per_second": {"r²SCAN+rVV10": 8.2, "CCSD(T) on a cluster": 7.8, "HSE06-D3(BJ)": 8.0, "rev-vdW-DF2": 9.3, "RPBE": 10.2, "ωB97M-V on a cluster": 8.0}, "spread_in_decades": 1.5}]}]}, "notes": ["Where two minima follow each other on the path, the saddle between them wasn't located. They can differ in conformation or in bonding.", "The first search's path had its top at +1.34 eV from the reactants apart in r²SCAN+rVV10, and a saddle at which none of the step's bonds was clearly changing. So the search was repeated from another seed. That gave a path whose saddles and end reach +1.34 eV, and whose end, which may be no minimum or may have reacted further, lies at +0.65 eV. It was less sound or not clearly better, so this record gives the first. The first's end lies at +0.65 eV."], "states": {"about": "All of these are r²SCAN+rVV10's, unless a key names another method. An atom's number is its place in the cell, and a bonded neighbour is any atom within about 1.3 times the sum of the covalent radii, which at a saddle can be a mere contact. Energies count from the surface before the step, with any arriving gas far away. An imaginary wavenumber is from DFT's curvature along a direction that the optimiser's model gave, so its size is roughly a lower limit. Stiff vibrations are the harmonic ones above 1300 cm⁻¹, of the atoms around the reacting bonds alone. A slab's gap and edges are those of the whole thin slab at its k-points, surface states and underside included, so they aren't the material's own. Where a molecule has no bound empty level, its LUMO is a state of its box. The dipole is the whole cell's, and is positive where its positive end is on top. Bader's charges are from VASP's smooth valence density, in basins that critic2 found, and in tests lay up to 0.23 e from those of our DFT code (about 6% of Si's, and 10% of H's). ", "in_order": [{"state": "the surface before the step", "is": "a minimum", "lengths_Å": {"N94–H148": 3.55, "O145–H148": 0.97, "Si85–N94": 1.72}, "stiff_vibrations_per_cm": [3405, 3607, 3610], "bonded_neighbours_Å": {"Si85": "O133 1.63, N99 1.72, N94 1.72, N79 1.74", "N94": "Si88 1.72, Si91 1.72, Si85 1.72", "O145": "H148 0.97, Si91 1.63", "H148": "O145 0.97"}, "bader_charges_e": {"Si85": 3.13, "N94": -2.31, "O145": -1.49, "H148": 0.67}, "gap_eV": {"r²SCAN+rVV10": 4.63, "HSE06-D3(BJ)": 5.02}, "band_edges_from_the_vacuum_eV": {"r²SCAN+rVV10": {"highest_filled": -6.62, "lowest_empty": -1.99}, "HSE06-D3(BJ)": {"highest_filled": -7.26, "lowest_empty": -2.24}}, "dipole_e_Å": -1.22}, {"state": "the arriving gas", "is": "a molecule of H₂O", "lengths_Å": {"O151–H152": 0.96}, "stiff_vibrations_per_cm": [1629, 3778, 3882], "bonded_neighbours_Å": {"O151": "H152 0.96, H153 0.96", "H152": "O151 0.96"}, "bader_charges_e": {"O151": -1.25, "H152": 0.62}, "homo_lumo_gap_eV": {"r²SCAN+rVV10": 7.19, "HSE06-D3(BJ)": 7.95}}, {"state": "the adsorbed complex", "is": "a minimum off the path, the lowest that was found with the gas whole, which may lie at another site", "energy_eV": -0.64, "lengths_Å": {"O151–H152": 0.98, "O151–H149": 1.76, "H152–O139": 1.81}, "stiff_vibrations_per_cm": [1628, 3416, 3428, 3586, 3623, 3826], "bonded_neighbours_Å": {"O139": "H142 0.99, Si88 1.65", "H149": "O146 0.98", "O151": "H153 0.96, H152 0.98", "H152": "O151 0.98"}, "bader_charges_e": {"O139": -1.49, "H149": 0.69, "O151": -1.32, "H152": 0.68, "sum over the atoms from the gas": 0.02}, "gap_eV": {"r²SCAN+rVV10": 4.64, "HSE06-D3(BJ)": 5.04}, "dipole_e_Å": -0.71}, {"state": "the path's start", "is": "a minimum", "energy_eV": -0.32, "lengths_Å": {"Si85–O151": 4.59, "O145–H152": 1.92, "N94–H148": 2.65, "O151–H152": 0.97, "O145–H148": 0.97, "Si85–N94": 1.72}}, {"state": "saddle 1", "is": "a saddle", "energy_eV": 1.13, "lengths_Å": {"Si85–O151": 4.27, "O145–H152": 1.63, "N94–H148": 1.26, "O151–H152": 0.99, "O145–H148": 1.38, "Si85–N94": 1.76}, "angles_deg": {"H152–O151–Si85": 62, "N94–Si85–O151": 81, "O151–H152–O145": 156, "H148–O145–H152": 123, "O145–H148–N94": 129, "Si85–N94–H148": 100}, "imaginary_wavenumber_per_cm": 1380, "stiff_vibrations_per_cm": [1302, 1618, 1848, 3175, 3375, 3581, 3832], "bonded_neighbours_Å": {"Si85": "O133 1.63, N99 1.70, N79 1.72, N94 1.76", "N94": "H148 1.26, Si88 1.76, Si85 1.76, Si91 1.84", "O145": "Si91 1.60", "H148": "N94 1.26, Si91 1.79", "O151": "H153 0.96, H152 0.99", "H152": "O151 0.99"}, "bader_charges_e": {"Si85": 3.13, "N94": -2.17, "O145": -1.47, "H148": 0.52, "O151": -1.33, "H152": 0.68, "sum over the atoms from the gas": -0.01}, "gap_eV": {"r²SCAN+rVV10": 4.63, "HSE06-D3(BJ)": 5.01}, "dipole_e_Å": -1.08, "other_bonds_since_the_reactants": "Si91–H148 formed"}, {"state": "intermediate 1", "is": "a minimum", "energy_eV": 0.55, "lengths_Å": {"Si85–O151": 4.14, "O145–H152": 1.54, "N94–H148": 1.03, "O151–H152": 1.02, "O145–H148": 2.42, "Si85–N94": 1.82}}, {"state": "intermediate 2", "is": "a minimum", "energy_eV": 0.55, "lengths_Å": {"Si85–O151": 3.47, "O145–H152": 1.66, "N94–H148": 1.09, "O151–H152": 1.0, "O145–H148": 2.47, "Si85–N94": 1.8}}, {"state": "saddle 2", "is": "a saddle", "energy_eV": 1.22, "lengths_Å": {"Si85–O151": 2.19, "O145–H152": 1.1, "N94–H148": 1.04, "O151–H152": 1.34, "O145–H148": 2.41, "Si85–N94": 1.84}, "angles_deg": {"H152–O151–Si85": 106, "N94–Si85–O151": 78, "O151–H152–O145": 160, "H148–O145–H152": 54, "O145–H148–N94": 93, "Si85–N94–H148": 94}, "imaginary_wavenumber_per_cm": 287, "stiff_vibrations_per_cm": [1372, 1664, 3190, 3280, 3495, 3829], "bonded_neighbours_Å": {"Si85": "O133 1.64, O151 2.19, N99 1.69, N79 1.83, N94 1.84", "N94": "H148 1.04, Si88 1.79, Si85 1.84, Si91 1.86", "O145": "H152 1.10, Si91 1.60", "H148": "N94 1.04", "O151": "H153 0.96, Si85 2.19", "H152": "O145 1.10"}, "bader_charges_e": {"Si85": 3.12, "N94": -2.08, "O145": -1.52, "H148": 0.51, "O151": -1.36, "H152": 0.67, "sum over the atoms from the gas": -0.06}, "gap_eV": {"r²SCAN+rVV10": 4.64, "HSE06-D3(BJ)": 5.01}, "dipole_e_Å": -1.08}, {"state": "intermediate 3", "is": "a minimum", "energy_eV": 1.14, "lengths_Å": {"Si85–O151": 1.88, "O145–H152": 1.0, "N94–H148": 1.03, "O151–H152": 1.64, "O145–H148": 2.43, "Si85–N94": 1.87}}, {"state": "saddle 3", "is": "a saddle", "energy_eV": 1.35, "lengths_Å": {"Si85–O151": 1.77, "O145–H152": 0.96, "N94–H148": 1.03, "O151–H152": 2.76, "O145–H148": 2.5, "Si85–N94": 1.92}, "angles_deg": {"H152–O151–Si85": 86, "N94–Si85–O151": 110, "O151–H152–O145": 142, "H148–O145–H152": 70, "O145–H148–N94": 89, "Si85–N94–H148": 100}, "stiff_vibrations_per_cm": [3331, 3516, 3741, 3786, 3798], "bonded_neighbours_Å": {"Si85": "O133 1.74, O151 1.77, N99 1.75, N79 1.83, N94 1.92", "N94": "H148 1.03, Si88 1.83, Si91 1.84, Si85 1.92", "O145": "H152 0.96, Si91 1.64", "H148": "N94 1.03", "O151": "H153 0.96, Si85 1.77", "H152": "O145 0.96"}, "bader_charges_e": {"Si85": 3.14, "N94": -2.01, "O145": -1.46, "H148": 0.47, "O151": -1.42, "H152": 0.66, "sum over the atoms from the gas": -0.15}, "gap_eV": {"r²SCAN+rVV10": 4.64, "HSE06-D3(BJ)": 5.04}, "dipole_e_Å": -0.79}, {"state": "the path's end", "is": "a minimum", "energy_eV": 0.65, "lengths_Å": {"Si85–O151": 1.65, "O145–H152": 0.96, "N94–H148": 1.01, "O151–H152": 5.12, "O145–H148": 2.72, "Si85–N94": 2.99}, "stiff_vibrations_per_cm": [3507, 3514, 3630, 3816, 3828], "bonded_neighbours_Å": {"Si85": "O151 1.65, O133 1.67, N99 1.70, N79 1.73", "N94": "H148 1.01, Si91 1.69, Si88 1.70", "O145": "H152 0.96, Si91 1.65", "H148": "N94 1.01", "O151": "H153 0.97, Si85 1.65", "H152": "O145 0.96"}, "bader_charges_e": {"Si85": 3.15, "N94": -2.03, "O145": -1.47, "H148": 0.48, "O151": -1.51, "H152": 0.66, "sum over the atoms from the gas": -0.17}, "gap_eV": {"r²SCAN+rVV10": 4.65, "HSE06-D3(BJ)": 5.05}, "dipole_e_Å": -0.68}]}, "structures": {"about": "Positions in Å of the reacting groups and the atoms that hold them, with the vacuum along +z. The minima and saddles are r²SCAN+rVV10's. The slab is periodic in its plane, so two bonded atoms may be printed a cell apart.", "the path's start": "N79 1.94 1.38 11.55; Si85 1.53 2.22 13.01; Si88 3.91 4.02 13.01; Si91 1.17 5.17 13.01; N94 2.21 3.80 13.14; N99 -0.17 2.43 12.96; O133 2.05 1.40 14.33; O145 0.26 5.18 14.39; H148 0.80 4.85 15.12; O151 -2.11 4.00 15.17; H152 -1.40 4.65 15.20; H153 -2.93 4.49 15.37", "saddle 1": "N79 1.96 1.38 11.54; Si85 1.52 2.18 13.00; Si88 3.93 4.02 13.03; Si91 1.10 5.24 13.01; N94 2.20 3.78 13.24; N99 -0.17 2.40 12.95; O133 2.05 1.38 14.32; O145 0.54 4.97 14.48; H148 1.62 4.12 14.31; O151 -1.80 4.02 14.95; H152 -0.92 4.47 15.01; H153 -2.19 4.02 15.83", "saddle 2": "N79 1.92 1.40 11.63; Si85 1.44 2.14 13.23; Si88 3.99 4.02 12.98; Si91 1.08 5.22 13.03; N94 2.24 3.80 13.30; N99 -0.20 2.37 12.91; O133 2.28 1.20 14.27; O145 0.19 5.14 14.36; H148 2.22 3.84 14.34; O151 0.68 2.92 15.13; H152 0.36 4.20 14.91; H153 1.09 2.60 15.94", "saddle 3": "N79 1.89 1.35 11.65; Si85 1.42 1.99 13.30; Si88 4.00 4.01 12.99; Si91 1.09 5.12 13.01; N94 2.23 3.73 13.40; N99 -0.12 2.63 12.79; O133 2.78 1.30 14.15; O145 0.22 5.20 14.40; H148 2.31 3.84 14.42; O151 0.52 1.66 14.79; H152 0.08 4.38 14.89; H153 1.06 1.32 15.51", "the path's end": "N79 1.82 1.20 11.59; Si85 1.07 1.35 13.14; Si88 4.01 4.07 13.05; Si91 1.16 5.23 13.04; N94 2.34 4.06 13.36; N99 -0.10 2.56 12.88; O133 2.24 1.58 14.32; O145 0.11 5.19 14.31; H148 2.11 3.37 14.06; O151 0.12 0.28 13.97; H152 0.53 5.24 15.17; H153 0.48 -0.54 14.31"}, "notes_on_the_results": {"doubts": ["The crystal's own narrow channels run straight through the slab, to its held back. Its lowest empty level lies at its back.", "At saddle 3 none of the step's own bonds is clearly forming or breaking: each is either well beyond a bond's length or little changed by the unstable mode, in which H153 moves most. So it's either a very loose saddle or that of another motion on the way, such as a group's turning. Values that rest on it are this path's, and a better path may lie lower."]}, "run_times": ["search for the lowest product with the learned potential PET-MAD and D3(BJ), 2 runs (153 atoms): 567 to 1,026 s each on 16 vCPUs (AMD EPYC, Intel Xeon).", "search for the step's paths with the learned potential PET-MAD and D3(BJ), 2 runs (153 atoms): 10,496 to 10,522 s each on 16 vCPUs (AMD EPYC, Intel Xeon).", "starts for a second search with the learned potential PET-MAD and D3(BJ), 2 runs (153 atoms): 623 to 629 s each on 8 vCPUs (AMD EPYC).", "searches for saddles and their ends with a learned potential, and not DFT, 2 runs (153 atoms): 210 to 293 s each on one shared H100.", "single points on a second search's paths with the learned potential PET-MAD and D3(BJ), 2 runs (153 atoms): 144 to 190 s each on 4 vCPUs (AMD EPYC).", "first guesses at the step's saddles with the learned potential PET-MAD and D3(BJ) (153 atoms): 639 s on 16 vCPUs (AMD EPYC).", "relaxations with a learned potential, and not DFT (153 atoms): 78 s on one shared H100.", "checks of the proposed structures with the learned potential PET-MAD and D3(BJ) (153 atoms): 44 s on 8 vCPUs (AMD EPYC).", "single points of a molecule or a capped cluster in HSE06-D3(BJ), ωB97M-V, r²SCAN+rVV10, in a triple-zeta basis, in PySCF, 2 runs (3 to 23 atoms): 12 to 219 s each on 8 vCPUs (AMD EPYC).", "CCSD(T) of a molecule or a capped cluster in a triple-zeta basis, with MP2 in a quadruple-zeta one, in PySCF, 6 runs (23 to 26 atoms): 1,256 to 4,067 s each on 16 vCPUs (AMD EPYC, Intel Xeon).", "CCSD(T) of a molecule or a capped cluster in a triple-zeta basis, with MP2 in a quadruple-zeta one, in PySCF (3 atoms): 6 s on 8 vCPUs (AMD EPYC).", "single points of a molecule or a capped cluster in HSE06-D3(BJ), ωB97M-V, r²SCAN+rVV10, in a triple-zeta basis, in PySCF, 5 runs (26 atoms): 163 to 199 s each on 16 vCPUs (AMD EPYC, Intel Xeon)."]}